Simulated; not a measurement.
{"formula": "K3Dy2TmSe6", "space_group": "C2/m", "property": "effective masses", "method": {"name": "r²SCAN+rVV10 without spin–orbit coupling or phonons, as the bare bands' conductivity masses, averaged over each edge's carriers at 300 K", "program": "Our DFT code and BoltzTraP2 26.3.1", "known_error": "We have no test with 4f electrons in the core, and in our tests against HSE06 with spin–orbit coupling, r²SCAN's mean masses were 8% off for the electrons of 12 semiconductors and 13% off for the holes of nine, which were mostly too light."}, "notes": ["A carrier's mass is the harmonic mean over directions.", "The distance to the next band is the least at one k-point, among the states within 0.1 eV of the edge.", "Real 4f levels, which are left out, can lie within the gap, and then take the place of a band edge.", "Spin–orbit coupling splits a degenerate valence top, and can make the holes' density-of-states mass lighter.", "Coordinates of k are in the reciprocal axes of the conventional cell.", "The remaining notes are on the crystal's structure and ground state.", "Dy and Tm are calculated as trivalent, with their 4f electrons held in the core, so those moments and levels are left out. Their PAW files are pslibrary's, regenerated with an added f projector that was set by agreement with VASP.", "Tm's empty 4f level may really lie below the conduction band, and narrow the gap.", "The gap in r²SCAN+rVV10 is usually too narrow, unless a real 4f level lies inside it."], "structure": {"cell": {"a": 7.184, "b": 12.444, "c": 7.92, "beta": 107.6}, "sites": [["K", "2a", 0, 0, 0], ["K", "4g", 0, 0.3326, 0], ["Dy", "4h", 0, 0.1666, 0.5], ["Tm", "2d", 0, 0.5, 0.5], ["Se", "4i", 0.2388, 0, 0.7068], ["Se", "8j", 0.2339, 0.3349, 0.7065]], "relaxed_in": "r²SCAN+rVV10", "starting_structure": "a calculated one from the Alexandria database"}, "values": {"electron_mass_mₑ": 0.51, "electron_masses_by_direction_mₑ": {"along a": 0.45, "along b": 0.45, "normal to the ab plane": 0.71}, "electron_density_of_states_mass_mₑ": 1.4, "effective_density_of_conduction_states_at_300_K_per_cm3": 3.9e+19, "conduction_bottom_at": "zone-boundary point k = (0.5, 0.5, −0.5)", "distance_to_the_next_conduction_band_eV": 0.39, "hole_mass_mₑ": 0.68, "hole_masses_by_direction_mₑ": {"along a": 0.49, "along b": 0.49, "normal to the ab plane": 3.0}, "hole_density_of_states_mass_mₑ": 1.3, "effective_density_of_valence_states_at_300_K_per_cm3": 3.9e+19, "valence_top_at": "Γ", "distance_to_the_next_valence_band_eV": 0.0}, "ground_state": {"method": "r²SCAN+rVV10", "program": "our DFT code", "energy_above_hull_meV_per_atom": 0, "magnetic_order_without_4f_moments": "none"}, "notes_on_the_results": {"notes": ["Two bands meet at the valence top, to within 5 meV."]}, "run_times": {"this_property": ["Our DFT code, r²SCAN+rVV10 single point with band energies, 6 runs (12 atoms, 30 k-points): from 13 s (bands at 53 k-points) to 77 s (bands at 320 k-points) on 16 vCPUs (Intel Xeon), summing to 4.3 min.", "BoltzTraP2, band interpolation and Boltzmann transport (12 atoms, 6 bands, 777 irreducible k-points): 27 s on 4 vCPUs (AMD EPYC).", "Together these used 70 vCPU-minutes."]}}